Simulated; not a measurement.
{"formula": "La4Mg3Pd", "space_group": "P4/mmm", "property": "optical response and colour of a metal", "method": {"name": "r²SCAN", "program": "dft", "known_error": "In our tests on 21 metals, its reflectance near 633 nm missed the measured one by 4 percentage points in the median, but by 19 to 28 in copper, TiN and AuAl₂, and in an earlier test by 38 in VN."}, "notes": ["The spectrum is that of independent particles, without local fields or spin–orbit coupling. The free electrons' damping isn't calculated, but taken as 0.1 eV. The transitions between bands are smeared by 0.1 eV, and their lifetimes, which would smooth peaks and dips, are left out.", "A reflectance is a flat surface's at normal incidence, and the colour is that of its mirror reflection in daylight. They and ε are means over polarisations. The film is free-standing and has that mean ε, and the sunlight is AM1.5G. The sphere is far smaller than the wavelength, and a value for a range is a mean over photon energy. The dip is the lowest clear local minimum from 390 to 750 nm, and its place is only rough.", "r²SCAN misplaces the f levels of La, so the transitions from or to them are unreliable.", "The lowest plasmon is taken as the first energy at which ε₁ rises through zero with an ε₂ under 2, or under 5 if that zero is sharp. The strongest peak of energy loss can lie far higher. Over 8 eV ε₁ often grazes zero, so the plasmon can be many eV wide, and another zero could have counted. Its energy hasn't been tested against measurement."], "structure": {"cell": {"a": 3.886, "c": 15.681}, "sites": [["La", "2g", 0, 0, 0.1292], ["La", "2g", 0, 0, 0.3945], ["Mg", "1c", 0.5, 0.5, 0], ["Mg", "2h", 0.5, 0.5, 0.2585], ["Pd", "1d", 0.5, 0.5, 0.5]], "relaxed_in": "r²SCAN", "starting_structure": "a calculated one from the Alexandria database"}, "values": {"unscreened_plasma_energy_of_free_electrons_eV": 3.16, "least_unscreened_plasma_energy_over_polarisations_eV": 3.02, "polarisation_of_plasmon_and_onset": "none, as they are those of the mean ε", "lowest_plasmon_eV": 10.44, "interband_onset_eV": null, "reflectance_percent": {"450 nm": 55, "550 nm": 53, "633 nm": 58, "650 nm": 58}, "permittivity_at_633_nm": {"ε1": -5.1, "ε2": 17}, "dip_in_reflectance": {"wavelength_nm": 520, "reflectance_percent": 51}, "interband_ε2": {"0.5 eV": 41, "0.75 eV": 53, "1 eV": 31, "1.25 eV": 28, "1.5 eV": 23, "2 eV": 16, "3 eV": 9.5, "5 eV": 4.6}, "plasmonic_quality_−ε1/ε2_at_633_nm": 0.3, "colour_CIELAB": {"L*": 79, "a*": 4, "b*": -1, "C*": 4}, "sunlight_absorbed_by_an_opaque_piece_percent": 40, "daylight_through_a_10_nm_film_percent": 29, "width_of_hyperbolic_range_eV": 0.0, "absorption_of_a_small_sphere_in_water_um2_per_um3": {"400 to 700 nm": 21, "700 to 1350 nm": 5.8}, "mean_interband_ε2_from_800_to_2500_nm": 35}, "ground_state": {"method": "r²SCAN", "program": "dft", "energy_above_hull_meV_per_atom": 38, "magnetic_order": "none"}, "notes_on_the_results": {"notes": ["The free electrons' plasma energy is 3.16 eV (3.2 across c and 3.0 along c). The mean ε₁ first rises through zero at 0.59 eV, but with an ε₂ of 50 that is too damped to count as a plasmon. The lowest zero that is sharp, or has little loss, is the plasmon at 10.44 eV.", "The mean ε₂ of the transitions between bands is already over 1 at 0.3 eV, the lowest energy that is looked at, so no onset is given. A clear window, in which it stays under 1 just above the plasmon, is looked for only where the plasmon lies under 5 eV.", "Between 0.5 and 5 eV, a small sphere of it in water absorbs with its most prominent peak at 4.88 eV, where its cross-section for each volume is 100 μm² per μm³ and ε is −2.1 + 4.6i for the polarisation that absorbs most. The sphere's plasmon needs ε₁ near −3.5 and a small ε₂.", "From 0.98 eV to 1.22 eV, ε₁ is negative for one polarisation and positive for another, and that is the widest of several such stretches. But to count as hyperbolic it has to be larger in size than ε₂ in both, and no such range is 0.05 eV wide. Within that stretch it comes nearest at 1.12 eV, where ε is −8.4 + 27i across c and 2.3 + 34i along c."]}, "run_times": {"this_property": ["r²SCAN single point with independent-particle optics (8 atoms, 256 k-points, 128-point k-mesh for the optics, 166 bands, k·p interpolation between the k-points): 87 s on 4 vCPUs (AMD EPYC)."]}}